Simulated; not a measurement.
{"material": "amorphous SiO₂/largely crystalline HfO₂ with an oxide layer of 50% Ca and 50% La", "family": "dipole layers between amorphous silica and largely crystalline hafnia", "design": {"dopant": "Ca", "codopant": "La", "share": 50}, "added_cations_1e14_per_cm2": {"Ca": 3.63, "La": 3.63}, "method": "Learned potentials made this structure. NEP89 quenched the two films, and PET-MAD relaxed them, and then, with every mass set to 25 u, melted the middle of the stack at 5000 K, held it at 3200 K for 4.5 ps, cooled it to 1400 K in 9 ps and then to 100 K, and relaxed it. r²SCAN at 500 eV (PAW, Γ point, dipole correction) then relaxed it for up to 12 steps, towards 0.12 eV/Å. Atoms tagged 0 stayed where the potentials put them, and those tagged 2 moved as one body. The undoped stacks' and crystalline oxides' values were calculated beforehand in the DFT code, with the same PAW files. A threshold shift is the vacuum step of a blank, which is the same stack with a layer of HfO₂, less this stack's.", "check_against_measurements": "This method missed its check: for six elements, differences between mean shifts were 0.32 V off, where 0.25 was allowed and predicting no change gives 0.44. That supports a large change's direction, and not its size. The other quantities are unchecked. No measured shift was compared for Ca.", "limits": "There is no silicon channel, gate metal or fixed charge, and the layer was put at the interface by hand. The potentials have no explicit long-range electrostatics. PET-MAD's energies favour large dipoles more than r²SCAN's do, so it probably exaggerates differences between layers. The slab's free faces can set its gap. The melt's height is fixed by an assumed volume for each oxide, which the added thickness mostly repeats.", "note": "This is one small glass. Its step scatters from glass to glass by 0.6 to 1.2 V, depending on the layer, so only the mean of many is a prediction. A state's shares are as the DFT code divides it among the atoms, and another division would give other shares.", "zero_of_the_shifts": "The blank only adds HfO₂ to HfO₂, which should shift nothing, yet its vacuum step lies 0.26 ± 0.05 V from that of the stack with no layer, for an unknown cause. So the zero of these shifts is unsure by about that much, and those from the blank were mostly more negative than the measured ones.", "threshold_shift_of_all_cells_V": {"mean": -0.722, "standard_error": 0.076, "cells": 127, "mean_from_the_stack_with_no_layer": -0.454}, "r2SCAN": {"vacuum_step_hafnia_less_silica_eV": -0.721, "slab_gap_eV": 4.36, "highest_filled_state_shares": {"Si": 0.0, "O": 0.95, "Hf": 0.04, "Ca": 0.0, "La": 0.0}, "lowest_empty_state_shares": {"Si": 0.03, "O": 0.48, "Hf": 0.05, "Ca": 0.04, "La": 0.42}, "threshold_shift_V": -1.062, "largest_force_left_eV_per_angstrom": 0.103, "dopants": {"Ca": {"effective_coordination_number": 4.76, "oxygen_bond_angstrom": 2.314, "share_of_its_oxygens_on_Si": 0.5, "share_of_its_oxygens_on_Hf": 0.56}, "La": {"effective_coordination_number": 4.58, "oxygen_bond_angstrom": 2.379, "share_of_its_oxygens_on_Si": 0.59, "share_of_its_oxygens_on_Hf": 0.35}}, "Si_O_Si_bridges": 42, "oxygens_on_one_Si": 12, "O_O_bonds": 0}, "structure_from_the_learned_potentials": {"cell_angstrom": [10.5, 10.5, 29.0], "elements": "Si Si Si O O Si O Si O O O O O Si O Si O Si O O O Si O O Si O O O O O Si Si Si O Si Si O Si O O O O Si O Si O O O O O Si Si O O O Si Si O O O Si O O Si O O O O O O O O O O Hf O Hf Hf Hf O O Hf O O O O O O Hf Hf O Hf Hf O O Hf Hf O O Hf Hf Hf O O O Hf O Hf O Hf Hf O O O O O Hf O O Hf O O O O O O O O O O Hf O O O O O Hf O O Hf O O O Hf O Ca O O La Ca O O O Ca O O O La La O La Ca", "tags": "011111111000010101011101111100100011001111100111110000000001000010010111211122221121122112212122121221212111221211121122111121211211222121222221111111111111111111", "positions_angstrom": [[6.223, 4.49, 6.587], [6.4, 4.24, 9.7], [8.581, 2.356, 10.54], [2.683, 2.928, 14.829], [9.184, 7.209, 12.411], [1.227, 5.74, 10.91], [0.93, 4.988, 9.493], [9.958, 6.103, 13.323], [8.878, 5.056, 13.898], [4.187, 0.811, 5.936], [7.568, 8.087, 6.038], [6.368, 3.982, 8.115], [7.666, 4.291, 5.839], [4.386, 5.586, 11.192], [9.73, 7.758, 7.519], [5.619, 0.286, 11.591], [4.166, 2.169, 8.13], [9.671, 0.108, 12.441], [9.373, 4.705, 7.773], [9.054, 1.507, 11.833], [4.888, 9.441, 12.175], [3.278, 9.671, 12.582], [4.89, 8.663, 6.391], [3.119, 0.728, 12.975], [7.863, 8.098, 12.516], [7.097, 5.693, 9.89], [7.139, 7.982, 11.081], [6.96, 10.486, 10.76], [3.679, 10.112, 8.23], [10.27, 10.38, 7.247], [7.497, 0.152, 9.245], [9.988, 9.17, 8.26], [6.169, 7.696, 6.847], [6.127, 0.39, 8.412], [6.394, 7.155, 9.928], [2.744, 4.162, 15.882], [9.416, 6.224, 5.49], [9.2, 7.764, 5.984], [9.717, 3.399, 10.142], [2.786, 5.474, 11.262], [2.998, 8.801, 13.918], [10.434, 9.793, 11.231], [1.103, 8.886, 10.527], [8.571, 9.499, 8.938], [10.389, 3.931, 8.786], [4.847, 6.925, 10.393], [8.407, 1.475, 9.196], [7.158, 3.156, 10.663], [0.916, 7.308, 10.738], [0.008, 0.295, 13.782], [9.216, 4.729, 6.143], [3.746, 9.859, 6.61], [6.428, 7.874, 8.47], [5.076, 3.48, 5.981], [2.205, 9.547, 6.069], [0.645, 10.102, 5.913], [0.906, 2.618, 6.244], [0.977, 9.071, 8.881], [0.717, 1.18, 5.442], [4.876, 4.287, 10.283], [3.995, 2.358, 6.51], [5.842, 6.102, 6.549], [2.51, 2.918, 6.118], [4.596, 0.791, 8.893], [4.582, 0.99, 10.499], [0.59, 2.769, 7.864], [10.373, 3.712, 5.567], [2.496, 9.303, 11.202], [10.183, 8.895, 5.218], [5.026, 5.296, 12.628], [5.92, 1.157, 12.891], [0.442, 5.298, 12.264], [9.667, 4.675, 21.959], [4.428, 0.033, 16.173], [7.879, 4.812, 18.36], [7.947, 3.323, 19.835], [0.918, 0.54, 22.252], [6.167, 8.449, 23.349], [2.663, 3.202, 23.352], [6.167, 9.922, 21.96], [4.293, 3.307, 19.829], [9.682, 2.151, 19.574], [6.166, 1.95, 21.767], [0.902, 0.806, 20.109], [6.118, 3.591, 18.126], [4.415, 1.906, 23.725], [0.917, 1.91, 23.725], [4.414, 0.754, 20.05], [6.213, 2.191, 19.681], [9.667, 3.204, 23.352], [2.668, 9.925, 21.966], [9.606, 7.508, 19.617], [6.164, 3.201, 23.351], [6.116, 8.865, 17.983], [0.917, 7.158, 23.725], [9.67, 8.453, 23.354], [4.403, 10.005, 18.25], [2.667, 1.953, 21.766], [6.075, 6.11, 18.162], [4.416, 0.539, 22.251], [4.414, 5.787, 22.245], [7.888, 10.049, 18.193], [6.17, 7.199, 21.763], [4.396, 8.584, 19.848], [7.913, 1.906, 23.723], [0.865, 9.975, 18.202], [4.389, 6.07, 20.15], [2.674, 1.996, 19.691], [7.918, 7.156, 23.718], [0.916, 5.792, 22.249], [6.162, 7.529, 19.627], [0.913, 4.353, 23.778], [7.795, 4.795, 16.368], [0.894, 6.066, 20.108], [2.657, 5.952, 18.192], [4.415, 4.347, 23.773], [0.781, 4.91, 18.391], [0.929, 8.572, 19.702], [9.673, 1.955, 21.768], [2.668, 8.451, 23.352], [1.033, 9.558, 16.223], [9.664, 6.112, 18.143], [9.573, 8.803, 17.94], [7.94, 0.818, 20.018], [7.915, 4.348, 23.774], [7.906, 6.104, 20.068], [9.669, 9.925, 21.965], [7.885, 8.638, 19.792], [9.647, 3.59, 18.003], [6.166, 4.672, 21.96], [2.682, 7.446, 19.636], [9.726, 0.826, 18.064], [4.418, 7.154, 23.718], [2.666, 7.202, 21.765], [9.677, 7.204, 21.766], [6.148, 0.926, 18.117], [7.916, 5.787, 22.247], [2.584, 0.783, 18.093], [2.664, 4.675, 21.963], [7.916, 0.537, 22.252], [4.419, 9.596, 23.776], [7.915, 9.597, 23.777], [0.919, 9.601, 23.782], [4.487, 4.843, 18.534], [2.807, 8.64, 17.898], [5.219, 2.244, 16.482], [3.584, 5.478, 15.419], [0.229, 6.952, 14.501], [6.452, 5.426, 14.652], [9.613, 3.868, 15.637], [1.212, 4.626, 16.33], [5.67, 3.297, 14.628], [1.122, 3.306, 19.542], [2.108, 0.604, 14.976], [7.776, 10.11, 16.106], [6.944, 7.754, 13.806], [3.456, 3.553, 17.246], [4.272, 2.918, 12.981], [6.038, 9.859, 14.716], [8.378, 9.632, 12.904], [2.234, 7.472, 15.699], [9.608, 9.11, 15.232]]}, "structure_after_r2SCAN": {"cell_angstrom": [10.5, 10.5, 29.0], "elements": "Si Si Si O O Si O Si O O O O O Si O Si O Si O O O Si O O Si O O O O O Si Si Si O Si Si O Si O O O O Si O Si O O O O O Si Si O O O Si Si O O O Si O O Si O O O O O O O O O O Hf O Hf Hf Hf O O Hf O O O O O O Hf Hf O Hf Hf O O Hf Hf O O Hf Hf Hf O O O Hf O Hf O Hf Hf O O O O O Hf O O Hf O O O O O O O O O O Hf O O O O O Hf O O Hf O O O Hf O Ca O O La Ca O O O Ca O O O La La O La Ca", "tags": "011111111000010101011101111100100011001111100111110000000001000010010111211122221121122112212122121221212111221211121122111121211211222121222221111111111111111111", "positions_angstrom": [[6.223, 4.49, 6.587], [6.362, 4.234, 9.698], [8.556, 2.353, 10.499], [2.461, 2.84, 14.616], [9.01, 7.012, 12.235], [1.18, 5.726, 10.892], [0.927, 4.988, 9.463], [9.83, 6.005, 13.228], [8.808, 4.918, 13.817], [4.187, 0.811, 5.936], [7.568, 8.087, 6.038], [6.368, 3.982, 8.115], [7.666, 4.291, 5.839], [4.318, 5.578, 11.11], [9.73, 7.758, 7.519], [5.622, 0.291, 11.572], [4.166, 2.169, 8.13], [9.639, 0.089, 12.393], [9.373, 4.705, 7.773], [9.02, 1.479, 11.773], [4.894, 9.42, 12.092], [3.278, 9.593, 12.494], [4.89, 8.663, 6.391], [3.044, 0.634, 12.896], [7.809, 8.038, 12.442], [7.038, 5.69, 9.92], [7.017, 8.025, 11.042], [6.972, 10.532, 10.752], [3.679, 10.112, 8.23], [10.27, 10.38, 7.247], [7.5, 0.16, 9.232], [9.988, 9.17, 8.26], [6.169, 7.696, 6.847], [6.127, 0.39, 8.412], [6.324, 7.147, 9.909], [2.445, 4.058, 15.683], [9.416, 6.224, 5.49], [9.2, 7.764, 5.984], [9.698, 3.401, 10.13], [2.73, 5.428, 11.251], [3.029, 8.673, 13.795], [10.484, 9.802, 11.227], [1.104, 8.858, 10.508], [8.571, 9.499, 8.938], [10.389, 3.931, 8.786], [4.756, 6.906, 10.288], [8.399, 1.491, 9.14], [7.131, 3.147, 10.638], [0.867, 7.291, 10.737], [-0.114, 0.347, 13.768], [9.216, 4.729, 6.143], [3.746, 9.859, 6.61], [6.428, 7.874, 8.47], [5.076, 3.48, 5.981], [2.205, 9.547, 6.069], [0.645, 10.102, 5.913], [0.906, 2.618, 6.244], [0.977, 9.071, 8.881], [0.717, 1.18, 5.442], [4.818, 4.262, 10.227], [3.995, 2.358, 6.51], [5.842, 6.102, 6.549], [2.51, 2.918, 6.118], [4.596, 0.791, 8.893], [4.578, 1.009, 10.492], [0.59, 2.769, 7.864], [10.373, 3.712, 5.567], [2.542, 9.219, 11.101], [10.183, 8.895, 5.218], [4.981, 5.324, 12.532], [5.85, 1.139, 12.893], [0.383, 5.237, 12.213], [9.359, 4.624, 21.708], [4.144, 0.005, 15.99], [7.594, 4.708, 18.131], [7.648, 3.258, 19.611], [0.61, 0.489, 22.002], [5.859, 8.397, 23.098], [2.355, 3.15, 23.101], [5.859, 9.871, 21.709], [3.99, 3.27, 19.603], [9.402, 2.091, 19.351], [5.859, 1.898, 21.516], [0.613, 0.751, 19.863], [5.805, 3.534, 17.92], [4.107, 1.854, 23.474], [0.609, 1.859, 23.474], [4.105, 0.709, 19.816], [5.901, 2.148, 19.456], [9.359, 3.152, 23.101], [2.36, 9.874, 21.715], [9.306, 7.442, 19.366], [5.856, 3.149, 23.1], [5.824, 8.804, 17.714], [0.609, 7.107, 23.474], [9.362, 8.402, 23.103], [4.115, 9.959, 18.061], [2.359, 1.901, 21.515], [5.78, 6.048, 17.85], [4.109, 0.487, 22.0], [4.107, 5.735, 21.994], [7.597, 10.012, 18.004], [5.862, 7.147, 21.512], [4.124, 8.528, 19.628], [7.605, 1.854, 23.472], [0.583, 9.922, 18.004], [4.104, 6.015, 19.883], [2.381, 1.971, 19.442], [7.61, 7.104, 23.467], [0.608, 5.74, 21.998], [5.87, 7.454, 19.355], [0.605, 4.301, 23.527], [7.567, 4.489, 16.165], [0.584, 6.008, 19.856], [2.343, 5.897, 17.937], [4.107, 4.295, 23.522], [0.47, 4.848, 18.149], [0.633, 8.504, 19.474], [9.365, 1.903, 21.517], [2.36, 8.399, 23.101], [0.81, 9.495, 16.047], [9.357, 6.05, 17.886], [9.281, 8.754, 17.71], [7.651, 0.762, 19.784], [7.607, 4.296, 23.523], [7.59, 6.044, 19.813], [9.361, 9.874, 21.714], [7.579, 8.574, 19.553], [9.37, 3.515, 17.815], [5.858, 4.621, 21.709], [2.39, 7.383, 19.4], [9.447, 0.779, 17.834], [4.11, 7.102, 23.467], [2.358, 7.151, 21.514], [9.37, 7.153, 21.515], [5.851, 0.866, 17.916], [7.608, 5.736, 21.996], [2.294, 0.733, 17.854], [2.356, 4.623, 21.712], [7.609, 0.485, 22.001], [4.111, 9.544, 23.526], [7.608, 9.546, 23.526], [0.611, 9.549, 23.531], [4.184, 4.791, 18.277], [2.539, 8.584, 17.705], [4.962, 2.198, 16.268], [3.281, 5.383, 15.258], [0.031, 6.97, 14.348], [6.377, 5.35, 14.484], [9.362, 3.498, 15.449], [0.899, 4.462, 16.103], [5.394, 3.312, 14.465], [0.831, 3.262, 19.323], [1.972, 0.546, 14.891], [7.544, 10.153, 15.935], [6.93, 7.716, 13.764], [3.14, 3.445, 17.056], [4.08, 2.87, 12.813], [5.793, 9.737, 14.647], [8.402, 9.538, 12.802], [2.031, 7.398, 15.521], [9.376, 9.08, 15.133]]}, "run_times": ["melt and quench of 2 cells with the learned potential PET-MAD, 64 runs (162 atoms): 2,109 to 5,651 s each on 4 vCPUs (AMD EPYC, Intel Xeon).", "r²SCAN relaxation, 128 runs (162 atoms): 99 to 1,797 s each on 16 vCPUs (AMD EPYC, Intel Xeon).", "HSE06 single point, 4 runs (162 atoms): 420 to 709 s each on 16 vCPUs (AMD EPYC)."]}